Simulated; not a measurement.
{"formula": "MgZrBi", "space_group": "P4/nmm", "property": "relaxed structure and formation energy", "method": {"name": "r²SCAN", "program": "dft", "known_error": "On compounds other than oxides and halides in our tests, it missed measured formation enthalpies by 0.06 eV per atom and volumes by 1.6% on average. Its competing phases and elements may have used any of our builds. Put on one zero, their energies agreed within 0.13 meV per atom in nine of ten, but about one magnetic run in fifty ended in another state."}, "notes": ["A learned potential took the relaxation's first steps, and DFT finished it. No distortion of lower symmetry was looked for, except any that an order of spins or orbitals brings, so the crystal may be unstable against one.", "The values with spin–orbit coupling rest on a further run, with no atom moved. All the others leave it out. In our tests on four compounds of Pb, formation energies lay 0.12 eV per atom below measured enthalpies on average without the coupling, and 0.03 below with it.", "The hull is built from a list of measured and predicted phases of these elements, in the same method. Most of those were relaxed by a learned potential and then loosely by DFT, which in a few left the potential's cell as it was.", "In our tests the cohesive energies of 22 transition metals missed by 0.4 eV per atom on average, and a compound carries its elements' errors in proportion.", "Without spin–orbit coupling, which lowers free atoms of Tl, Pb, Bi and Po, the cohesive energy is too high.", "The states at the Fermi level are averaged over about 0.1 eV.", "The formation energy is relative to hcp Mg, ω-Zr (lower in r²SCAN than its usual form) and rhombohedral Bi.", "Our list of phases has no other structure of this formula, so none was compared."], "values": {"formation_energy_eV_per_atom": -0.441, "energy_above_hull_meV_per_atom": 0, "cohesive_energy_eV_per_atom": 3.67, "band_gap_eV": 0.0, "states_at_fermi_level_per_eV_per_atom": 0.24, "unenhanced_sommerfeld_coefficient_mJ_per_K2_per_mol_of_atoms": 0.57, "density_g_per_cm3": 7.35, "volume_Å3_per_atom": 24.44, "magnetic_order": "none", "formation_energy_with_spin_orbit_eV_per_atom": -0.409, "band_gap_with_spin_orbit_eV": 0.0, "states_at_fermi_level_with_spin_orbit_per_eV_per_atom": 0.26, "dimensions_of_bonding": 3, "is_polar": false, "nearest_neighbours_Å": {"Mg–Bi": 2.98, "Zr–Zr": 3.12}, "neighbours": {"Mg": "5 Bi (1 at 2.98 and 4 at 3.12 Å) and 4 Zr at 3.22 Å", "Zr": "4 Zr at 3.12 Å, 4 Bi at 3.14 Å and 4 Mg at 3.22 Å [cuboctahedron]", "Bi": "5 Mg (1 at 2.98 and 4 at 3.12 Å) and 4 Zr at 3.14 Å"}, "lowest_mixture_of_other_formulas": [{"formula": "Zr10Bi7", "space_group": "P-31m", "share_of_atoms": 0.567, "formation_energy_eV_per_atom": -0.463, "structure_is_by_analogy": true}, {"formula": "Mg3Bi2", "space_group": "Ia-3", "share_of_atoms": 0.25, "formation_energy_eV_per_atom": -0.324, "structure_is_from": "the Materials Project"}, {"formula": "Mg", "share_of_atoms": 0.183}], "energy_above_that_mixture_meV_per_atom": -97}, "structure": {"origin_choice": 2, "cell": {"a": 4.405, "c": 7.555}, "sites": [["Mg", "2c", 0.25, 0.25, 0.3106], ["Zr", "2a", 0.75, 0.25, 0], ["Bi", "2c", 0.25, 0.25, 0.7045]], "relaxed_in": "r²SCAN", "before_relaxation": {"source": "a calculated one from the Alexandria database", "space_group": "P4/nmm", "origin_choice": 2, "cell": {"a": 4.44, "c": 7.575}, "sites": [["Mg", "2c", 0.25, 0.25, 0.3063], ["Zr", "2a", 0.75, 0.25, 0], ["Bi", "2c", 0.25, 0.25, 0.7031]]}}, "notes_on_the_results": {"notes": ["The relaxed crystal is itself among the listed phases, one from Alexandria.", "No lower state came from starting with parallel spins.", "Its electrons could fill whole bands, but these overlap the next by at least 1.37 eV."]}, "run_times": {"relaxation_and_ground_state": ["The learned potential PET-MAD, first guess at the structure, which DFT may not use (6 atoms): 9 s on 4 vCPUs (AMD EPYC).", "r²SCAN single point, 5 runs (6 atoms): from 6 s (216 k-points, spin-polarised, light settings) to 15 s (216 k-points, light settings) on 4 vCPUs, summing to 56 s.", "r²SCAN relaxation (6 atoms, 294 k-points, 6 steps): 20 s on 4 vCPUs (Intel Xeon Platinum 8259CL).", "r²SCAN single point with band energies (6 atoms, 294 k-points, bands at 160 k-points): 10 s on 4 vCPUs (Intel Xeon 6975P-C).", "r²SCAN single point with density of states (6 atoms, 128 k-points, 1,024-point k-mesh for the density of states): 25 s on 4 vCPUs (AMD EPYC 7R43).", "r²SCAN+SOC single point with density of states (6 atoms, 128 k-points, 1,024-point k-mesh for the density of states): 82 s on 4 vCPUs (AMD EPYC 7R43).", "Together these used 13 vCPU-minutes."]}}